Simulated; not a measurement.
{"formula": "CoRu3Al4", "space_group": "I4/mmm", "property": "a calculation that gave no result", "of": {"calculation": "a metal's optical spectrum", "settings": {"wavelength": 633, "thickness": 10, "windows": true}}, "method": {"name": "a metal's optical spectrum, for the crystal as relaxed in r²SCAN", "program": "dft"}, "notes": ["The remaining notes are on the crystal's structure and ground state.", "r²SCAN puts the magnetic metals Cr, Fe and Co too low in energy beside many of their compounds, so one that has been made can seem unstable, most of all where that element is among its competing phases."], "caution": "The crystal's structure or ground state is in some doubt; see the notes after the results.", "structure": {"cell": {"a": 4.169, "c": 11.846}, "sites": [["Co", "2a", 0, 0, 0], ["Ru", "2b", 0, 0, 0.5], ["Ru", "4e", 0, 0, 0.2493], ["Al", "8g", 0, 0.5, 0.1232]], "relaxed_in": "r²SCAN", "starting_structure": "a calculated one from the Alexandria database"}, "ground_state": {"method": "r²SCAN", "program": "dft", "energy_above_hull_meV_per_atom": 7, "magnetic_order": "antiferromagnetic"}, "notes_on_the_results": {"notes": ["It was stopped before it finished.", "The remaining notes are on the crystal's structure and ground state.", "Only some starts reach its moments, and DFT often gives such a metal moments that the real one lacks, so this one's may not be real."]}, "run_times": {"this_calculation": ["r²SCAN single point with independent-particle optics, unfinished (16 atoms, 576 k-points, 106 empty bands, spin-polarised): 5.0 h on 16 vCPUs (AMD EPYC)."]}}